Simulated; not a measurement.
{"formula": "CrPt12Cu3", "space_group": "P4/mmm", "property": "electric field gradients and quadrupole couplings", "method": {"name": "r²SCAN", "program": "our DFT code", "known_error": "In our tests on 74 crystals, none a known magnet or with a U, 83 quadrupole couplings lay typically 10% from the measured ones, but small ones can be far off, and in four salts with nearly degenerate d orbitals Fe's Mössbauer splittings were mostly 1.6 to 3 times too large."}, "notes": ["The gradients are for atoms at rest. Vzz is the tensor's principal value of largest size. A coupling is the size of eQVzz/h, for the isotope's tabulated quadrupole moment Q (Stone, IAEA, INDC(NDS)-0833, 2021). A site's number counts its element's sites in the structure's order. The gradients are calculated with harder PAW data than usual, which can change the gradients at elements other than Pt by about a tenth.", "Spin–orbit coupling is left out, which can move the gradients at and beside Pt. In our tests it moved some heavy elements' by next to nothing, and Bi's in Bi₂Se₃ by over half.", "The gradients are those of the magnetic state, whose order, uneven filling of the orbitals or slight distortion can give a site a gradient or an asymmetry that the structure's symmetry forbids. Where it makes a site's atoms differ, the largest is given. An NQR line leaves out the hyperfine field of that order, which would split it.", "The remaining notes are on the crystal's structure and ground state.", "r²SCAN puts the magnetic metals Cr, Fe and Co too low in energy beside many of their compounds, so one that has been made can seem unstable, most of all where that element is among its competing phases.", "r²SCAN can give a metal moments that are too large, or that the real one lacks, and can choose the wrong order."], "caution": "Some of these results are doubtful; see the notes after them.", "values": {"sites": {"Cr": {"Vzz_1e21_V_per_m2": 1.42, "asymmetry": 0.0, "isotope": "53Cr", "quadrupole_coupling_size_MHz": 5.15, "highest_NQR_line_MHz": 2.58}, "Cu1": {"Vzz_1e21_V_per_m2": null}, "Cu2": {"Vzz_1e21_V_per_m2": 0.3, "asymmetry": 0.0, "isotope": "63Cu", "quadrupole_coupling_size_MHz": 1.62, "highest_NQR_line_MHz": 0.808}}}, "structure": {"cell": {"a": 3.878, "c": 15.453}, "sites": [["Cr", "1a", 0, 0, 0], ["Pt", "1c", 0.5, 0.5, 0], ["Pt", "1d", 0.5, 0.5, 0.5], ["Pt", "2h", 0.5, 0.5, 0.251], ["Pt", "4i", 0, 0.5, 0.1258], ["Pt", "4i", 0, 0.5, 0.3756], ["Cu", "1b", 0, 0, 0.5], ["Cu", "2g", 0, 0, 0.2519]], "relaxed_in": "r²SCAN", "starting_structure": "a calculated one from the Alexandria database"}, "ground_state": {"method": "r²SCAN", "program": "our DFT code", "energy_above_hull_meV_per_atom": 3, "magnetic_order": "antiferromagnetic"}, "notes_on_the_results": {"notes": ["In 10²¹ V/m², Vzz comes out as −0.13 (asymmetry 0.00) at Cu1. That isn't given as a value, since it changes much with the k-points.", "At Pt3, a coarser mesh of k-points changes the gradient by 9%.", "At Pt4, a coarser mesh of k-points changes the gradient by 8%.", "By Löwdin's projections, Pt1's d orbitals hold 8.97 electrons, and dxy + dx²−y² − (dxz + dyz)/2 − dz² is +0.06, with z along the axis of Vzz; Pt4's d orbitals hold 8.98 electrons, and dxy + dx²−y² − (dxz + dyz)/2 − dz² is +0.08, with z along the axis of Vzz; Pt5's d orbitals hold 9.00 electrons, and dxy + dx²−y² − (dxz + dyz)/2 − dz² is +0.10, with z along the axis of Vzz. These counts move charge from anions to cations, so they compare only between sites with like neighbours, and to about 0.03 electron. A positive imbalance makes Vzz more positive, but uneven p orbitals, which aren't counted, often outweigh it.", "The gradient at Pt1, Pt2, Pt3, Pt4 and Pt5 is what is left of large parts that cancel. In our repeats of gradients over 0.3 × 10²¹ V/m² that passed our other checks, our DFT code's and VASP's sizes differed by over a quarter at 3 of 36 sites of Pd and 12 of 55 of Pt.", "At Cr and Cu2, a coarser mesh of k-points may change the gradient by up to a quarter, or by 0.04 × 10²¹ V/m² where it is small."]}, "run_times": {"this_property": ["Our DFT code, r²SCAN single point with electric field gradients, 2 runs (32 atoms, spin-polarised, 800 eV cutoff): 2.3 min (256 k-points) and 2.9 min (128 k-points) on 16 vCPUs.", "Our DFT code, r²SCAN single point (32 atoms, 324 k-points, spin-polarised): 3.8 min on 16 vCPUs (Intel Xeon).", "Together these used 2.4 vCPU-hours."]}}